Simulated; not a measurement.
{"material": "amorphous SiO₂/largely crystalline HfO₂ with an oxide layer of 75% Y and 25% Ga", "family": "dipole layers between amorphous silica and largely crystalline hafnia", "design": {"dopant": "Ga", "codopant": "Y", "share": 75}, "added_cations_1e14_per_cm2": {"Ga": 1.81, "Y": 5.44}, "method": "Learned potentials made this structure. NEP89 quenched the two films, and PET-MAD relaxed them, and then, with every mass set to 25 u, melted the middle of the stack at 5000 K, held it at 3200 K for 4.5 ps, cooled it to 1400 K in 9 ps and then to 100 K, and relaxed it. r²SCAN at 500 eV (PAW, Γ point, dipole correction) then relaxed it for up to 12 steps, towards 0.12 eV/Å. Atoms tagged 0 stayed where the potentials put them, and those tagged 2 moved as one body. The undoped stacks' and crystalline oxides' values were calculated beforehand in the DFT code, with the same PAW files. A threshold shift is the vacuum step of a blank, which is the same stack with a layer of HfO₂, less this stack's.", "check_against_measurements": "This method missed its check: for six elements, differences between mean shifts were 0.32 V off, where 0.25 was allowed and predicting no change gives 0.44. That supports a large change's direction, and not its size. The other quantities are unchecked. No measured shift was compared for Ga. Measured with Y alone, in other stacks: −0.14 V for 0.1 nm of its oxide, and −0.22 V for 0.7 nm (Zheng et al., IEEE Transactions on Electron Devices, 2022).", "limits": "There is no silicon channel, gate metal or fixed charge, and the layer was put at the interface by hand. The potentials have no explicit long-range electrostatics. PET-MAD's energies favour large dipoles more than r²SCAN's do, so it probably exaggerates differences between layers. The slab's free faces can set its gap. The melt's height is fixed by an assumed volume for each oxide, which the added thickness mostly repeats.", "note": "This is one small glass. Its step scatters from glass to glass by 0.6 to 1.2 V, depending on the layer, so only the mean of many is a prediction. A state's shares are as the DFT code divides it among the atoms, and another division would give other shares.", "zero_of_the_shifts": "The blank only adds HfO₂ to HfO₂, which should shift nothing, yet its vacuum step lies 0.26 ± 0.05 V from that of the stack with no layer, for an unknown cause. So the zero of these shifts is unsure by about that much, and those from the blank were mostly more negative than the measured ones. This layer's mean shift is negative from the blank and positive from the stack with no layer, so the calculation doesn't show which way it moves a threshold.", "threshold_shift_of_all_cells_V": {"mean": -0.229, "standard_error": 0.067, "cells": 128, "mean_from_the_stack_with_no_layer": 0.036}, "r2SCAN": {"vacuum_step_hafnia_less_silica_eV": -0.95, "slab_gap_eV": 4.431, "highest_filled_state_shares": {"O": 0.94, "Si": 0.0, "Hf": 0.02, "Y": 0.02, "Ga": 0.02}, "lowest_empty_state_shares": {"O": 0.41, "Si": 0.0, "Hf": 0.59, "Y": 0.0, "Ga": 0.0}, "threshold_shift_V": -0.73, "largest_force_left_eV_per_angstrom": 0.109, "dopants": {"Ga": {"effective_coordination_number": 4.48, "oxygen_bond_angstrom": 1.885, "share_of_its_oxygens_on_Si": 0.33, "share_of_its_oxygens_on_Hf": 0.33}, "Y": {"effective_coordination_number": 5.48, "oxygen_bond_angstrom": 2.274, "share_of_its_oxygens_on_Si": 0.33, "share_of_its_oxygens_on_Hf": 0.52}}, "Si_O_Si_bridges": 43, "oxygens_on_one_Si": 10, "O_O_bonds": 0}, "structure_from_the_learned_potentials": {"cell_angstrom": [10.5, 10.5, 29.0], "elements": "O O Si O O Si O Si Si O O O Si O O O O O O O O O O Si O O O O O Si Si O Si Si O O O O Si O O O O Si Si O Si Si Si O O Si Si O Si O O O Si O O O Si O Si O O Si O O O Si O O Hf O O O Hf O Hf O O O O O O Hf O O Hf O O O O O Hf O Hf O Hf O Hf O Hf Hf O Hf Hf Hf O Hf O O Hf O O Hf O Hf O Hf O O O O O O O O Hf Hf O Hf O O O O Hf O Hf O O O O Y O O Y O O O O Y Y Y O Ga O O O Y Ga O", "tags": "10111001000001111011110001100110010111100010001010000010110100100001101012122121121112211211112112221122221222212121212211221221111211122221121211111111111111111111", "positions_angstrom": [[4.733, 7.442, 12.92], [4.267, 9.809, 8.669], [2.07, 2.628, 10.404], [9.829, 2.914, 13.694], [10.256, 9.142, 14.375], [1.011, 0.326, 6.622], [6.202, 9.382, 6.749], [7.313, 0.038, 12.038], [4.406, 6.244, 7.091], [1.91, 1.123, 5.52], [3.037, 5.492, 7.481], [6.726, 3.792, 5.061], [10.164, 8.204, 6.509], [1.249, 6.645, 9.707], [8.532, 0.182, 13.121], [1.72, 7.728, 15.96], [8.768, 3.524, 11.333], [7.624, 4.59, 7.479], [2.307, 9.008, 10.239], [6.523, 7.137, 10.927], [6.109, 4.45, 16.266], [2.531, 1.116, 9.938], [8.337, 10.475, 7.739], [10.288, 6.881, 9.051], [7.386, 8.302, 8.788], [1.828, 3.72, 9.195], [7.866, 9.465, 10.958], [5.408, 3.419, 7.343], [9.9, 5.67, 8.045], [2.302, 7.435, 10.662], [5.107, 6.646, 11.557], [10.489, 1.35, 7.327], [3.357, 1.663, 6.047], [1.144, 5.993, 13.082], [8.288, 2.269, 6.408], [0.695, 2.522, 11.299], [0.165, 6.569, 14.291], [3.276, 3.133, 11.307], [7.748, 7.988, 10.306], [9.252, 4.658, 5.557], [2.946, 2.609, 7.328], [0.332, 9.541, 5.896], [3.818, 6.838, 10.554], [2.288, 4.052, 7.656], [7.985, 3.82, 6.089], [8.599, 2.178, 9.043], [7.834, 2.711, 10.328], [4.647, 9.438, 7.128], [2.75, 10.19, 9.217], [0.233, 6.815, 5.874], [1.908, 10.267, 7.846], [6.268, 4.406, 8.332], [8.918, 1.454, 7.646], [4.84, 5.424, 5.725], [10.178, 3.428, 12.198], [10.433, 8.205, 8.123], [7.759, 8.136, 13.594], [6.567, 3.678, 9.794], [7.622, 9.087, 7.403], [9.157, 7.146, 10.217], [4.16, 0.255, 6.275], [5.475, 5.844, 8.299], [8.656, 9.385, 14.134], [4.175, 7.852, 6.881], [10.364, 5.351, 6.512], [8.543, 8.26, 6.35], [1.026, 4.237, 6.655], [0.247, 7.919, 15.3], [5.28, 5.13, 12.113], [4.233, 2.712, 5.131], [7.058, 1.548, 11.24], [5.255, 3.833, 5.746], [8.54, 6.134, 18.295], [6.791, 0.867, 23.879], [7.03, 2.656, 19.786], [6.794, 4.367, 23.889], [1.54, 0.865, 23.879], [8.177, 4.33, 19.981], [2.835, 9.608, 23.51], [2.286, 5.269, 13.963], [7.042, 6.254, 19.836], [9.561, 2.615, 22.12], [5.631, 0.708, 20.281], [9.593, 4.35, 16.344], [5.754, 7.03, 15.312], [9.232, 7.867, 23.931], [6.839, 6.114, 21.927], [9.038, 2.562, 15.531], [5.695, 4.596, 20.259], [6.836, 9.617, 21.922], [1.838, 5.974, 19.788], [0.398, 0.821, 20.224], [2.812, 4.157, 19.371], [5.838, 7.93, 20.324], [6.84, 2.624, 21.925], [3.343, 6.739, 18.881], [9.58, 4.292, 18.522], [1.588, 6.111, 21.927], [2.838, 2.611, 23.513], [6.792, 7.868, 23.88], [7.099, 9.55, 19.809], [8.34, 2.62, 18.055], [8.087, 9.614, 23.505], [4.308, 9.61, 22.12], [0.174, 0.865, 22.405], [8.088, 2.613, 23.509], [4.99, 9.394, 15.32], [8.088, 6.114, 23.512], [2.836, 6.109, 23.514], [0.173, 7.864, 22.406], [3.981, 7.861, 23.937], [4.512, 0.806, 18.58], [3.986, 4.36, 23.939], [8.146, 0.903, 19.916], [5.422, 7.862, 22.409], [0.755, 7.853, 20.11], [4.31, 6.112, 22.126], [9.62, 0.836, 18.406], [1.539, 7.861, 23.882], [0.176, 4.364, 22.41], [2.877, 1.123, 19.704], [1.796, 9.746, 19.703], [9.232, 0.862, 23.93], [9.559, 9.615, 22.114], [0.612, 5.877, 18.192], [3.98, 0.856, 23.932], [1.59, 2.621, 21.926], [5.964, 9.918, 18.021], [0.364, 4.362, 20.302], [3.337, 9.52, 18.414], [6.3, 0.038, 16.138], [5.427, 4.364, 22.413], [3.468, 5.538, 16.434], [1.608, 2.665, 19.863], [4.798, 3.259, 14.111], [4.312, 2.614, 22.126], [1.586, 9.612, 21.923], [9.236, 4.362, 23.933], [5.422, 0.862, 22.407], [8.398, 7.882, 20.088], [9.745, 7.924, 18.52], [1.543, 4.364, 23.887], [0.496, 9.653, 18.244], [9.56, 6.114, 22.123], [5.951, 10.171, 12.783], [4.044, 7.816, 17.062], [8.524, 9.544, 18.255], [1.721, 7.199, 12.169], [5.146, 2.994, 12.049], [0.268, 4.944, 12.228], [9.628, 7.538, 16.426], [5.447, 2.656, 18.568], [6.002, 6.526, 18.048], [1.341, 5.462, 16.09], [7.454, 6.212, 16.34], [4.639, 4.757, 18.244], [7.937, 9.694, 15.539], [5.571, 2.815, 15.695], [9.851, 1.097, 16.392], [4.714, 1.393, 16.552], [0.417, 2.653, 18.304], [4.487, 5.472, 14.396], [5.89, 8.481, 13.914], [7.135, 1.855, 15.365]]}, "structure_after_r2SCAN": {"cell_angstrom": [10.5, 10.5, 29.0], "elements": "O O Si O O Si O Si Si O O O Si O O O O O O O O O O Si O O O O O Si Si O Si Si O O O O Si O O O O Si Si O Si Si Si O O Si Si O Si O O O Si O O O Si O Si O O Si O O O Si O O Hf O O O Hf O Hf O O O O O O Hf O O Hf O O O O O Hf O Hf O Hf O Hf O Hf Hf O Hf Hf Hf O Hf O O Hf O O Hf O Hf O Hf O O O O O O O O Hf Hf O Hf O O O O Hf O Hf O O O O Y O O Y O O O O Y Y Y O Ga O O O Y Ga O", "tags": "10111001000001111011110001100110010111100010001010000010110100100001101012122121121112211211112112221122221222212121212211221221111211122221121211111111111111111111", "positions_angstrom": [[4.856, 7.685, 12.892], [4.267, 9.809, 8.669], [2.144, 2.688, 10.425], [9.901, 3.241, 13.701], [10.547, 9.469, 14.141], [1.011, 0.326, 6.622], [6.202, 9.382, 6.749], [7.465, 0.19, 11.94], [4.406, 6.244, 7.091], [1.91, 1.123, 5.52], [3.037, 5.492, 7.481], [6.726, 3.792, 5.061], [10.164, 8.204, 6.509], [1.273, 6.68, 9.692], [8.717, 0.396, 12.948], [2.091, 8.172, 15.739], [8.901, 3.68, 11.262], [7.624, 4.59, 7.479], [2.271, 9.085, 10.208], [6.599, 7.279, 10.965], [6.517, 4.947, 16.12], [2.522, 1.173, 9.911], [8.337, 10.475, 7.739], [10.288, 6.881, 9.051], [7.386, 8.302, 8.788], [1.863, 3.756, 9.204], [7.98, 9.588, 10.868], [5.408, 3.419, 7.343], [9.9, 5.67, 8.045], [2.338, 7.519, 10.599], [5.145, 6.847, 11.532], [10.489, 1.35, 7.327], [3.357, 1.663, 6.047], [1.313, 6.168, 13.077], [8.288, 2.269, 6.408], [0.802, 2.662, 11.368], [0.414, 6.885, 14.267], [3.418, 3.145, 11.26], [7.817, 8.079, 10.299], [9.252, 4.658, 5.557], [2.946, 2.609, 7.328], [0.332, 9.541, 5.896], [3.886, 7.01, 10.49], [2.288, 4.052, 7.656], [7.985, 3.82, 6.089], [8.599, 2.178, 9.043], [7.928, 2.836, 10.32], [4.647, 9.438, 7.128], [2.758, 10.247, 9.208], [0.233, 6.815, 5.874], [1.908, 10.267, 7.846], [6.268, 4.406, 8.332], [8.918, 1.454, 7.646], [4.84, 5.424, 5.725], [10.287, 3.635, 12.194], [10.433, 8.205, 8.123], [8.003, 8.39, 13.674], [6.627, 3.766, 9.808], [7.622, 9.087, 7.403], [9.186, 7.18, 10.224], [4.16, 0.255, 6.275], [5.475, 5.844, 8.299], [8.93, 9.689, 14.041], [4.175, 7.852, 6.881], [10.364, 5.351, 6.512], [8.543, 8.26, 6.35], [1.026, 4.237, 6.655], [0.597, 8.326, 15.132], [5.284, 5.329, 12.072], [4.233, 2.712, 5.131], [7.147, 1.702, 11.231], [5.255, 3.833, 5.746], [8.948, 6.733, 18.178], [7.339, 1.519, 23.786], [7.487, 3.262, 19.668], [7.342, 5.019, 23.796], [2.088, 1.517, 23.786], [8.652, 4.929, 19.898], [3.383, 10.26, 23.417], [2.485, 5.48, 13.951], [7.493, 6.879, 19.717], [10.109, 3.267, 22.027], [6.163, 1.383, 20.19], [10.019, 4.935, 16.285], [5.961, 7.416, 15.243], [9.78, 8.519, 23.838], [7.387, 6.766, 21.834], [9.326, 3.107, 15.638], [6.188, 5.205, 20.151], [7.384, 10.269, 21.829], [2.3, 6.603, 19.707], [0.904, 1.455, 20.129], [3.282, 4.784, 19.305], [6.349, 8.571, 20.224], [7.388, 3.276, 21.832], [3.803, 7.341, 18.8], [10.026, 4.929, 18.455], [2.136, 6.763, 21.834], [3.386, 3.263, 23.42], [7.34, 8.52, 23.787], [7.628, 10.175, 19.723], [8.783, 3.242, 17.916], [8.635, 10.266, 23.412], [4.856, 10.262, 22.027], [0.722, 1.517, 22.312], [8.636, 3.265, 23.416], [5.338, 9.815, 15.292], [8.636, 6.766, 23.419], [3.384, 6.761, 23.422], [0.721, 8.516, 22.313], [4.529, 8.513, 23.844], [4.986, 1.359, 18.517], [4.534, 5.011, 23.846], [8.663, 1.548, 19.817], [5.97, 8.513, 22.316], [1.244, 8.485, 20.028], [4.858, 6.764, 22.033], [10.128, 1.428, 18.333], [2.088, 8.513, 23.789], [0.725, 5.016, 22.317], [3.357, 1.744, 19.598], [2.283, 10.362, 19.609], [9.78, 1.514, 23.838], [10.107, 10.267, 22.021], [1.028, 6.536, 18.133], [4.528, 1.508, 23.84], [2.138, 3.273, 21.833], [6.465, 10.492, 17.974], [0.849, 4.994, 20.212], [3.811, 10.097, 18.334], [6.674, 0.47, 16.062], [5.975, 5.016, 22.32], [3.793, 5.975, 16.4], [2.087, 3.291, 19.768], [5.08, 3.579, 14.147], [4.861, 3.266, 22.033], [2.134, 10.264, 21.83], [9.784, 5.014, 23.84], [5.97, 1.514, 22.314], [8.901, 8.482, 19.972], [10.221, 8.518, 18.407], [2.091, 5.016, 23.795], [0.985, 10.258, 18.153], [10.108, 6.766, 22.03], [6.118, 10.316, 12.7], [4.365, 8.319, 16.908], [9.02, 10.163, 18.161], [1.853, 7.35, 12.129], [5.26, 3.193, 12.093], [0.411, 5.14, 12.22], [10.025, 8.096, 16.333], [5.922, 3.242, 18.4], [6.428, 7.094, 17.921], [1.663, 5.903, 16.06], [7.824, 6.785, 16.196], [5.083, 5.335, 18.162], [8.317, 10.134, 15.458], [5.944, 3.266, 15.728], [10.292, 1.661, 16.329], [5.073, 1.82, 16.501], [0.886, 3.3, 18.205], [4.736, 5.783, 14.383], [6.073, 8.761, 13.86], [7.478, 2.285, 15.372]]}, "run_times": ["melt and quench of 2 cells with the learned potential PET-MAD, 64 runs (164 atoms): 2,831 to 5,038 s each on 4 vCPUs (AMD EPYC, Intel Xeon).", "r²SCAN relaxation, 128 runs (164 atoms): 103 to 878 s each on 16 vCPUs (AMD EPYC, Intel Xeon).", "HSE06 single point, 4 runs (164 atoms): 434 to 702 s each on 16 vCPUs (AMD EPYC, Intel Xeon)."]}